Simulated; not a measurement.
{"what": "the Hf 4f and O 1s XPS lines at a defect", "defect": "a vacancy of O", "place": "5.2 Å into the amorphous HfO₂ from interface 1, monolayer WS₂ under amorphous HfO₂", "stack": "amorphous HfO₂ on monolayer WS₂", "series": ["XPS lines: the O vacancy in a stack of amorphous HfO₂ on monolayer WS₂, by its depth at interface 1, monolayer WS₂ under amorphous HfO₂"], "model": "The clean cell has 198 atoms and is 12.7 × 11.0 Å in the plane. It repeats 6 Å of monolayer WS₂ and 13 Å of amorphous HfO₂, with no vacuum. The periodic stack alternates unstrained monolayer WS₂ with amorphous HfO₂, whose outermost O atoms are 11 Å apart, across van der Waals gaps. One S atom has a weak bond of 2.9 Å to an exposed Hf. The oxide's faces have 2.9 hydroxyl groups per nm². The oxide was melted and quenched alone, between flat walls, on the learned potential NEP89, and then annealed on the learned potential PET-MAD, while a restraint kept the film from polarising along the normal. This one was chosen from 8 that r²SCAN+rVV10 relaxed, by their energies, gaps, built-in fields and odd coordinations. It was made with Mo, of which W then replaced all. r²SCAN+rVV10 aged it by keeping whichever of 294 local disturbances lowered it without ordering the glass further, and relaxed its atoms and its period. It is one model of many possible local structures.", "method": "XPS binding energies by ΔSCF in VASP 6.6.1, with plane waves to 420 eV and PAW potentials, in the screened hybrid HSE06, the meta-GGA r²SCAN and the GGA PBEsol, each self-consistent. A binding energy is the total energy with one core electron taken from one atom, less the ground state's, with the atoms held. The valence electrons relax about the hole. The hole is spherical and has no spin, and the other core electrons are frozen, so there are no multiplets, spin–orbit splittings, satellites or widths. The structures were relaxed beforehand in our DFT code's HSE06 with D3(BJ). The runs have the one k-point (¼, ¼, ¼). The electron leaves the cell, and the hole's periodic images are removed by this study's own solution of Komsa and Pasquarello's model, with the layers' calculated optical permittivities. That leaves a lone hole at its nearest interface, with the thick layer on each side going on for ever, and with any layer of under 8.5 Å between them as it is. No layer has free carriers. That model has 0.9 Å of vacuum on each side of the monolayer, which best fitted the calculated potential about holes in such stacks. The defect has the lowest form that a search found near its site, from starts that were built by rule or proposed by learned potentials. It's named as it was built, and its bonds show what it became. Only a few of the added and near atoms have a hole. Most near ones were picked for a bond to an added atom or for the largest change of their potential in our DFT code, so they aren't typical. Each charge has the spin that a search for lower electronic states found in our DFT code, and keeps it with the hole. Of the charges that stayed at the defect, those given are up to three that HSE06 has lowest as the Fermi level crosses the gap of monolayer WS₂, with the one at its top, and the neutral one of a bare O vacancy. None under −4 was tried, and those over +4 only for some impurities and added protons. The defect's own images are removed by that model too, with static permittivities, and its cell is lined up with the clean stack at the far atoms. The PAW files are H, Hf_sv_GW, O, S_GW and W_sv_GW. VASP's warning from BRMIX comes once, as a charged cell's run starts from neutral atoms' densities, and is harmless there. Where mixing didn't settle, a run went on by direct minimisation, and any error from FEXCP is that first try's.", "known_errors": "Against measurements, this study's HSE06 values (r²SCAN's at metals) were off on average by 0.32 eV (28.4%) in 55 shifts of atoms at interfaces or defects (with the right sign in 50 of the 51 of 0.3 eV or more), 0.33 eV (12.1%) in 16 shifts between layers (with the right sign in 16 of the 16 of 0.3 eV or more) and 0.42 eV (42% of a typical shift of 1 eV) in 38 lines counted from another element's or from a metal's Fermi level. Our marks are 25% with nine right signs in ten for each of the first two groups, and 0.5 eV for the third. By those, the first misses. Without GeO₂'s values, whose miss led us to change Ge's PAW file, the first group was 0.29 eV (26.6%) off, and the first misses. 49 more measured values have no calculated one. A measured peak's assignment to a bonding is itself often inferred, and some were measured on another shell, as Ga's and Ge's 3d. Of the shifts in the first two groups, O's 12 were 0.50 eV (32.1%) off. As a test of the frozen core, HSE06's shifts between gas molecules were set against all-electron ΔSCF in PySCF: Hf 4f was, on average over 3 shifts, 0.29 eV (21%) too large; O 1s was, on average over 15 shifts, 0.02 eV (1%) off. In r²SCAN, a cell of twice the area moved six shifts in three clean stacks by up to 0.04 eV (4% of a shift of 1 eV), and a 4 × 4 mesh of k-points by up to 0.01. A shift between two layers includes this model's interface dipole. Its error can only be judged from the band offsets, which have the functional's own error too. Over this study's defects the size checks average 0.02, 0.03 and 0.07 eV at charges 0, ±1 and ±2 (about 9, 3 and 6% of the initial-state changes), though far-reaching forms have none. At ±3 and ±4, where few have one, the correction for the defect's images averages 0.4 eV (25%). No higher charge has one, so those are the least sure. ", "notes": ["With the defect in charge +2, 22 bonds beyond the defect's own atoms have formed or broken, so the changes include a rearrangement of the stack."], "conventions": "A shift is positive where the binding energy is higher, and counts from a layer's mean line in the clean stack: Hf 4f and O 1s from that of the amorphous HfO₂. A mean line is that of the layer's regular inner atoms, with their mean initial state and the mean screening of up to three of them. A shift's initial-state part is that of the core's Kohn–Sham level in the ground state, and its final-state part is the rest, which comes from how the hole is screened. Each binding energy is calculated as a difference from the same line in a gas, and put on an absolute scale by the measured O 1s at 539.9 eV in H₂O (as given in Huang, J. Chem. Theory Comput., 20, 7990, 2024). A shift uses no measured value. The valence edge of monolayer WS₂ is the lone sheet's, at the layer's middle in the clean stack, in each functional's own bands, and a crystal's includes spin–orbit coupling. Its distance from this cell's last filled level is our DFT code's, with r²SCAN's for PBEsol. A measurement from the Fermi level is higher by that level's height over the edge. An IAO charge is an atom's charge in our DFT code's intrinsic atomic orbitals, in HSE06, without the hole. Atoms keep their numbers in the clean stack. A depth counts from the plane that divides two layers, which an interface's own atoms can lie on either side of. Interface 1 is monolayer WS₂ under amorphous HfO₂. Interface 2 is monolayer WS₂ over amorphous HfO₂. Added atoms follow the last. A change is an atom's binding energy with the defect, less its own in the clean stack. Places in Å count from the defect's centre, with z across the layers. A size check is what a cell of twice the area, relaxed again, would add to a line's initial-state part, going by the potential at that atom in our DFT code's HSE06. The values don't include it.", "mean_lines_of_the_clean_stack": [{"line": "Hf 4f", "layer": "amorphous HfO₂", "inner_atoms": 26, "of_which_a_hole_counts_in_the_mean": 3, "shift_eV": "the zero", "Hf 4f binding energy from the valence edge of monolayer WS₂, less that of gaseous HfF₄ from the vacuum, eV": {"HSE06": -10.35, "r²SCAN": -10.0, "PBEsol": -9.82}, "standard_deviation_of_their_initial_state_shifts_in_PBEsol_eV": 0.25, "slope_of_the_layer's_initial_state_shifts_along_z_in_PBEsol_eV_per_nm": 0.07, "part of the line that is screening by the other layers, in the continuum model, eV": 0.0}, {"line": "O 1s", "layer": "amorphous HfO₂", "inner_atoms": 63, "of_which_a_hole_counts_in_the_mean": 3, "shift_eV": "the zero", "O 1s binding energy from the valence edge of monolayer WS₂, eV": {"HSE06": 528.76, "r²SCAN": 529.04, "PBEsol": 529.35}, "standard_deviation_of_their_initial_state_shifts_in_PBEsol_eV": 0.26, "slope_of_the_layer's_initial_state_shifts_along_z_in_PBEsol_eV_per_nm": 0.07, "part of the line that is screening by the other layers, in the continuum model, eV": 0.0}], "the_same_atoms_in_the_clean_stack": [{"atom": "Hf54", "place": "6.6 Å into the amorphous HfO₂ from interface 1", "bonds_angstrom": {"O188": 1.929, "O102": 1.983, "O169": 2.065, "O112": 2.164, "O134": 2.184, "O172": 2.259}, "iao_charge": 1.54, "Hf 4f shift, eV": {"HSE06": 0.1, "r²SCAN": 0.08, "PBEsol": 0.09}, "parts_of_PBEsol's_shift_eV": {"initial_state": 0.04, "final_state": 0.05}}, {"atom": "O130", "place": "6.6 Å into the amorphous HfO₂ from interface 2", "bonds_angstrom": {"Hf86": 1.923, "Hf72": 1.97}, "bond_angles_degrees": [136], "iao_charge": -0.72, "O 1s shift, eV": {"HSE06": -0.54, "r²SCAN": -0.49, "PBEsol": -0.5}, "parts_of_PBEsol's_shift_eV": {"initial_state": -0.45, "final_state": -0.05}}, {"atom": "O169", "place": "4.7 Å into the amorphous HfO₂ from interface 1", "bonds_angstrom": {"Hf54": 2.065, "Hf94": 2.13, "Hf60": 2.196, "Hf79": 2.514}, "iao_charge": -0.79, "O 1s shift, eV": {"HSE06": 0.31, "r²SCAN": 0.28, "PBEsol": 0.27}, "parts_of_PBEsol's_shift_eV": {"initial_state": 0.25, "final_state": 0.02}}], "with_the_defect": [{"charge": "+2", "net_spin_moment_mu_B": 0, "Fermi levels at which our DFT code's HSE06 has it lowest of the charges that stayed at the defect, in eV over the valence edge of monolayer WS₂ where that layer comes nearest, in a gap of 2.07 eV": [0.0, 2.07], "place": "5.2 Å into the amorphous HfO₂ from interface 1", "new_bonds_angstrom": {"Hf56–O113": 1.94, "Hf58–O159": 2.18, "Hf59–O121": 2.21, "Hf60–O127": 2.32, "Hf63–O168": 2.22, "Hf70–O132": 2.02, "Hf70–O166": 2.11, "Hf71–O104": 2.15, "Hf71–O111": 2.82, "Hf80–O147": 2.39, "Hf92–O145": 2.48, "Hf93–O130": 2.23}, "broken_bonds_angstrom": {"S30–Hf70": 3.77, "Hf52–O168": 3.18, "Hf53–O157": 3.42, "Hf59–O113": 3.42, "Hf59–O180": 3.71, "Hf65–O182": 2.95, "Hf67–O132": 3.93, "Hf69–O166": 3.58, "Hf70–O155": 3.63, "Hf71–O107": 3.24, "Hf71–O159": 3.03, "Hf92–O174": 3.22, "Hf93–O104": 2.94, "Hf94–O113": 3.61}, "atoms_with_a_hole": [{"atom": "Hf54", "which": "2.5 Å from the defect's centre", "place": "6.7 Å into the amorphous HfO₂ from interface 1", "bonds_angstrom": {"O188": 1.915, "O102": 2.003, "O134": 2.044, "O169": 2.109, "O112": 2.187}, "iao_charge": 1.57, "Hf 4f shift, eV": {"HSE06": 0.81, "r²SCAN": 0.74, "PBEsol": 0.7}, "parts_of_PBEsol's_shift_eV": {"initial_state": 0.67, "final_state": 0.03}, "change_eV": {"HSE06": 0.71, "r²SCAN": 0.66, "PBEsol": 0.61}, "parts_of_PBEsol's_change_eV": {"initial_state": 0.63, "final_state": -0.02}}, {"atom": "O130", "which": "4.4 Å from the defect's centre", "place": "6.6 Å into the amorphous HfO₂ from interface 1", "bonds_angstrom": {"Hf86": 2.035, "Hf72": 2.064, "Hf93": 2.226}, "bond_angles_degrees": [96, 100, 137], "iao_charge": -0.79, "O 1s shift, eV": {"HSE06": 0.34, "r²SCAN": 0.32, "PBEsol": 0.25}, "parts_of_PBEsol's_shift_eV": {"initial_state": 0.29, "final_state": -0.04}, "change_eV": {"HSE06": 0.88, "r²SCAN": 0.81, "PBEsol": 0.75}, "parts_of_PBEsol's_change_eV": {"initial_state": 0.74, "final_state": 0.01}}, {"atom": "O169", "which": "2.4 Å from the defect's centre", "place": "4.7 Å into the amorphous HfO₂ from interface 1", "bonds_angstrom": {"Hf54": 2.109, "Hf94": 2.169, "Hf79": 2.254, "Hf60": 2.343}, "iao_charge": -0.8, "O 1s shift, eV": {"HSE06": 1.29, "r²SCAN": 1.23, "PBEsol": 1.14}, "parts_of_PBEsol's_shift_eV": {"initial_state": 1.18, "final_state": -0.04}, "change_eV": {"HSE06": 0.98, "r²SCAN": 0.94, "PBEsol": 0.87}, "parts_of_PBEsol's_change_eV": {"initial_state": 0.93, "final_state": -0.06}}], "near_atoms_angstrom": {"O126": [1.37, 0.43, -1.18], "O157": [-1.32, 0.06, -1.49], "O102": [-1.62, 0.0, 1.65], "Hf56": [1.11, 2.04, 0.05], "O169": [-0.36, -2.33, -0.5], "Hf54": [-0.76, -1.8, 1.5], "Hf60": [0.48, -0.98, -2.22], "O180": [-0.89, 2.39, 0.13], "Hf93": [-2.42, 0.95, -0.01], "O188": [0.95, -1.18, 2.12], "O122": [0.75, 1.6, 2.0], "O153": [3.02, 0.98, 0.97], "Hf64": [2.2, 0.31, 2.74], "O161": [1.85, -2.48, -1.9], "O132": [1.07, 2.83, -2.03], "O137": [0.2, 0.64, -3.74], "O105": [-3.68, -0.46, -0.91], "O130": [-4.1, 0.63, 1.42]}, "PBEsol's initial-state changes of the near atoms' lines, with no hole, eV": {"O126 1s": -0.23, "O157 1s": 0.31, "O102 1s": 0.73, "Hf56 4f": 0.19, "O169 1s": 0.93, "Hf54 4f": 0.63, "Hf60 4f": 0.57, "O180 1s": 0.22, "Hf93 4f": 0.27, "O188 1s": 0.37, "O122 1s": 0.05, "O153 1s": -0.1, "Hf64 4f": 0.14, "O161 1s": 0.48, "O132 1s": 0.2, "O137 1s": 0.72, "O105 1s": 0.27}}, {"charge": "0", "net_spin_moment_mu_B": 0, "Fermi levels at which our DFT code's HSE06 has it lowest of the charges that stayed at the defect, in eV over the valence edge of monolayer WS₂ where that layer comes nearest, in a gap of 2.07 eV": "none", "place": "5.2 Å into the amorphous HfO₂ from interface 1", "atoms_with_a_hole": [{"atom": "Hf54", "which": "2.3 Å from the defect's centre", "place": "6.7 Å into the amorphous HfO₂ from interface 1", "bonds_angstrom": {"O188": 1.922, "O102": 1.972, "O169": 2.02, "O134": 2.162, "O112": 2.171}, "iao_charge": 1.4, "Hf 4f shift, eV": {"HSE06": -0.5, "r²SCAN": -0.5, "PBEsol": -0.43}, "parts_of_PBEsol's_shift_eV": {"initial_state": -0.17, "final_state": -0.26}, "change_eV": {"HSE06": -0.6, "r²SCAN": -0.58, "PBEsol": -0.52}, "parts_of_PBEsol's_change_eV": {"initial_state": -0.21, "final_state": -0.31}, "size_check_eV": -0.01}, {"atom": "O130", "which": "4.7 Å from the defect's centre", "place": "6.6 Å into the amorphous HfO₂ from interface 2", "bonds_angstrom": {"Hf86": 1.922, "Hf72": 1.962}, "bond_angles_degrees": [137], "iao_charge": -0.72, "O 1s shift, eV": {"HSE06": -0.56, "r²SCAN": -0.5, "PBEsol": -0.51}, "parts_of_PBEsol's_shift_eV": {"initial_state": -0.44, "final_state": -0.07}, "change_eV": {"HSE06": -0.02, "r²SCAN": -0.01, "PBEsol": -0.01}, "parts_of_PBEsol's_change_eV": {"initial_state": 0.0, "final_state": -0.01}, "size_check_eV": 0.0}, {"atom": "O169", "which": "2.3 Å from the defect's centre", "place": "4.8 Å into the amorphous HfO₂ from interface 1", "bonds_angstrom": {"Hf54": 2.02, "Hf60": 2.122, "Hf94": 2.127, "Hf79": 2.705}, "iao_charge": -0.75, "O 1s shift, eV": {"HSE06": 0.35, "r²SCAN": 0.34, "PBEsol": 0.33}, "parts_of_PBEsol's_shift_eV": {"initial_state": 0.42, "final_state": -0.09}, "change_eV": {"HSE06": 0.04, "r²SCAN": 0.06, "PBEsol": 0.06}, "parts_of_PBEsol's_change_eV": {"initial_state": 0.16, "final_state": -0.1}, "size_check_eV": -0.01}], "near_atoms_angstrom": {"Hf60": [0.21, -0.83, -1.86], "Hf93": [-1.75, 1.11, 0.1], "Hf56": [1.42, 1.63, 0.01], "Hf54": [-0.61, -1.63, 1.49], "O169": [-0.35, -2.28, -0.41], "O102": [-1.69, -0.02, 1.84], "O126": [1.58, 0.77, -1.84], "O157": [-1.36, 0.72, -2.04], "O188": [1.1, -1.07, 2.15], "O180": [-0.33, 2.69, -0.29], "O122": [0.91, 1.73, 1.98], "O105": [-3.09, -0.37, -0.54], "O161": [1.84, -2.06, -1.89], "O153": [3.17, 0.84, 0.88], "O104": [-2.01, 2.5, 1.74], "O170": [-1.32, -1.97, -2.79], "Hf64": [2.33, 0.42, 2.81], "O130": [-4.32, 0.67, 1.74]}, "PBEsol's initial-state changes of the near atoms' lines, with no hole, eV": {"Hf60 4f": -0.24, "Hf93 4f": -0.24, "Hf56 4f": -0.12, "Hf54 4f": -0.21, "O169 1s": 0.16, "O102 1s": 0.16, "O126 1s": 0.12, "O157 1s": 0.15, "O188 1s": 0.09, "O180 1s": 0.06, "O122 1s": 0.07, "O105 1s": 0.01, "O161 1s": -0.08, "O153 1s": 0.0, "O104 1s": -0.04, "O170 1s": -0.04, "Hf64 4f": 0.02}}], "agreement_of_the_functionals_on_the_changes": {"margin": 0.1, "all methods": {"on_each_atom's_sign": {"agree": 4, "disagree": 0, "too_close_to_tell": 2}, "on_each_pair's_order": {"agree": 13, "disagree": 0, "too_close_to_tell": 2}}, "r²SCAN against HSE06": {"on_each_atom's_sign": {"agree": 4, "disagree": 0, "too_close_to_tell": 2}, "on_each_pair's_order": {"agree": 13, "disagree": 0, "too_close_to_tell": 2}, "mean_difference": -0.0183, "mean_absolute_difference_as_percent_of_the_mean_size": 6.5, "mean_absolute_difference_in_changes_between_atoms_as_percent_of_their_mean_size": 6.3}, "PBEsol against HSE06": {"on_each_atom's_sign": {"agree": 4, "disagree": 0, "too_close_to_tell": 2}, "on_each_pair's_order": {"agree": 13, "disagree": 0, "too_close_to_tell": 2}, "mean_difference": -0.0383, "mean_absolute_difference_as_percent_of_the_mean_size": 13.9, "mean_absolute_difference_in_changes_between_atoms_as_percent_of_their_mean_size": 13.8}}, "median minutes for one hole on 32 CPUs, with each functional starting from the last one's orbitals": {"PBEsol": 4.9, "r²SCAN": 4.7, "HSE06": 27.1}, "run_times": ["single points of the ground state in VASP, in PBEsol, then r²SCAN, then HSE06, 3 runs (197 to 198 atoms): 1,869 to 2,894 s each on 32 vCPUs (AMD EPYC, Intel Xeon).", "single points with a core hole in VASP, in PBEsol, then r²SCAN, then HSE06, 15 runs (197 to 198 atoms): 1,378 to 3,169 s each on 32 vCPUs (AMD EPYC, Intel Xeon)."]}